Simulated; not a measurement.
{"material": "amorphous Zn₁O₀.₈₆N₀.₁ on Si", "family": "amorphous insulators on silicon, germanium and other cubic channels", "design": {"channel": "Si", "host": "Zn", "guest": null, "share": 0.5, "nitrogen": 0.1}, "what": "one periodic stack of amorphous Zn₁O₀.₈₆N₀.₁ and Si(001), with two interfaces", "formula": "Zn82N10O83Si88", "method": "A stack is periodic, with two abrupt interfaces on Si(001), and has no native oxide, interlayer, hydrogen or fixed charge. The insulator has just enough extra anions to take the electrons of the faces' cut bonds. The insulator was melted and quenched between the faces by the learned potential PET-MAD, with every mass set to 25 u, under restraints that keep the channel whole, its back bonds free of anions, the anions apart and the film unpolarised. Then r²SCAN relaxed it for up to about eight steps at one k-point, with the channel's inner planes held, and lined up the two sides by the potentials at their atoms. The insulator's edges are medians over 6 cells of the glass alone, which PET-MAD quenched and r²SCAN relaxed. They are from PBE0 with 1/ε∞ of exact exchange, in one snapshot of PET-MAD's zero-point and 300 K vibrations. The channel's edges are HSE06's at r²SCAN's lattice, with the valence edge raised as spin–orbit coupling raises r²SCAN's. The code is our DFT code, but for the channel's lattice and spin–orbit shift and the glass's ε∞, which are VASP's.", "check_against_measurements": {"summary": "This method failed its check, against internal photoemission from one group on 12 channels and photoemission from seven groups on silicon. Between channels, a change in the insulator's conduction edge over the channel's valence edge was 0.68 eV off (root mean square), where 0.5 was allowed and predicting no change gives 0.70. A change of insulator was 0.69 eV off for electrons, against 0.64, and 0.87 for holes, against 0.92. Without silica, both were about twice as far off as predicting no change. Against internal photoemission, the conduction edges of insulators other than silica lay 0.5 eV too low on silicon, on average, and 0.5 eV too high on germanium. Barriers for holes were 0.7 eV too high on average, and Al₂O₃'s and HfO₂'s on silicon 0.9 to 2.3 eV too high. Nine of the alloy channels weren't compared, SiGe among them. The channel's gap, which the barrier for electrons subtracts, is unchecked, as are the density, the permittivity and the bonds.", "properties": {}}, "caveats": ["The potential feels no long-range field, and it sets where the ions near the interface end up, and so the interface's dipole. Melting eight pairs again in r²SCAN moved their mean barriers by up to 0.7 eV, and the standard errors leave that out.", "A stack has a gap if r²SCAN gives it over 0.3 eV at its one k-point. The others are averaged in, and the mean is unsound if they are the majority.", "By our own rule, a cell is partly crystallised if its cations' strongest Bragg peak is over half a perfect crystal's. Glassy ones have 0.15 to 0.4 of it, and some lie between.", "The hybrid's gaps of these glasses can miss those of real films by about 2 eV either way. Silica's is 9.9 eV against a measured 8.9 (Afanas'ev and Stesmans, 2000)."], "this_stack": {"electron_barrier_ev": null, "hole_barrier_ev": null, "r2scan_gap_at_one_k_point_ev": 0.016}, "mean_of_all_stacks": {"electron_barrier_ev": null, "hole_barrier_ev": null, "percent_with_a_gap": 10.0}, "partly_crystallised": false, "strongest_bragg_peak_of_the_cations": 0.287, "mean_atom_of_the_channel_faces": {"bonds_to_insulator_anions": 2.062, "bonds_to_insulator_cations": 0.188, "bonds_along_the_face": 0.0, "share_with_under_four_bonds": 0.0}, "largest_force_left_ev_angstrom": 0.041, "quench_ps": 15.3, "structure_from_learned_potential": {"lattice_angstrom": [[10.88, 0.0, 0.0], [0.0, 10.88, 0.0], [0.0, 0.0, 34.995]], "sites_fractional": [["Si", 0.0181, 0.0257, 0.3917], ["Si", 0.2313, 0.231, 0.3889], ["Si", 0.0149, 0.5297, 0.3886], ["Si", 0.2325, 0.7274, 0.3871], ["Si", 0.5235, 0.029, 0.3886], ["Si", 0.7303, 0.2411, 0.3949], ["Si", 0.5153, 0.5258, 0.3928], ["Si", 0.7304, 0.7312, 0.3868], ["Si", 0.1215, 0.377, 0.3521], ["Si", 0.377, 0.1293, 0.3493], ["Si", 0.124, 0.8795, 0.3522], ["Si", 0.3766, 0.6224, 0.3496], ["Si", 0.6203, 0.3766, 0.3534], ["Si", 0.8747, 0.1352, 0.3536], ["Si", 0.6241, 0.879, 0.3506], ["Si", 0.8738, 0.6284, 0.3481], ["Si", 0.9994, 0.252, 0.312], ["Si", 0.2513, 0.9999, 0.3118], ["Si", 0.0017, 0.7543, 0.3112], ["Si", 0.2499, 0.4973, 0.3117], ["Si", 0.5015, 0.2547, 0.3113], ["Si", 0.7534, 0.0039, 0.3128], ["Si", 0.4999, 0.752, 0.3115], ["Si", 0.748, 0.4968, 0.3121], ["Si", 0.125, 0.125, 0.272], ["Si", 0.375, 0.375, 0.272], ["Si", 0.125, 0.625, 0.272], ["Si", 0.375, 0.875, 0.272], ["Si", 0.625, 0.125, 0.272], ["Si", 0.875, 0.375, 0.272], ["Si", 0.625, 0.625, 0.272], ["Si", 0.875, 0.875, 0.272], ["Si", 0.0, 0.0, 0.2332], ["Si", 0.25, 0.25, 0.2332], ["Si", 0.0, 0.5, 0.2332], ["Si", 0.25, 0.75, 0.2332], ["Si", 0.5, 0.0, 0.2332], ["Si", 0.75, 0.25, 0.2332], ["Si", 0.5, 0.5, 0.2332], ["Si", 0.75, 0.75, 0.2332], ["Si", 0.125, 0.375, 0.1943], ["Si", 0.375, 0.125, 0.1943], ["Si", 0.125, 0.875, 0.1943], ["Si", 0.375, 0.625, 0.1943], ["Si", 0.625, 0.375, 0.1943], ["Si", 0.875, 0.125, 0.1943], ["Si", 0.625, 0.875, 0.1943], ["Si", 0.875, 0.625, 0.1943], ["Si", 0.0, 0.25, 0.1554], ["Si", 0.25, 0.0, 0.1554], ["Si", 0.0, 0.75, 0.1554], ["Si", 0.25, 0.5, 0.1554], ["Si", 0.5, 0.25, 0.1554], ["Si", 0.75, 0.0, 0.1554], ["Si", 0.5, 0.75, 0.1554], ["Si", 0.75, 0.5, 0.1554], ["Si", 0.125, 0.125, 0.1166], ["Si", 0.375, 0.375, 0.1166], ["Si", 0.125, 0.625, 0.1166], ["Si", 0.375, 0.875, 0.1166], ["Si", 0.625, 0.125, 0.1166], ["Si", 0.875, 0.375, 0.1166], ["Si", 0.625, 0.625, 0.1166], ["Si", 0.875, 0.875, 0.1166], ["Si", 0.9985, 0.9978, 0.0762], ["Si", 0.2531, 0.2449, 0.0761], ["Si", 0.0019, 0.4944, 0.0769], ["Si", 0.2494, 0.7499, 0.078], ["Si", 0.4983, 0.0034, 0.0783], ["Si", 0.7569, 0.2423, 0.0768], ["Si", 0.5058, 0.4944, 0.078], ["Si", 0.7551, 0.7448, 0.0771], ["Si", 0.1264, 0.3656, 0.0374], ["Si", 0.3759, 0.1215, 0.035], ["Si", 0.1171, 0.8637, 0.0368], ["Si", 0.3847, 0.6269, 0.042], ["Si", 0.6253, 0.3628, 0.0387], ["Si", 0.887, 0.1263, 0.0353], ["Si", 0.63, 0.8789, 0.0427], ["Si", 0.8734, 0.6133, 0.0364], ["Si", 0.001, 0.2973, 0.9838], ["Si", 0.2648, 0.9687, 0.0009], ["Si", 0.0283, 0.6991, 0.9971], ["Si", 0.2518, 0.5105, 0.0054], ["Si", 0.5323, 0.2169, 0.9964], ["Si", 0.7407, 0.007, 0.0003], ["Si", 0.4878, 0.7765, 0.0044], ["Si", 0.7622, 0.4681, 0.9982], ["O", 0.3869, 0.5371, 0.5452], ["Zn", 0.2234, 0.6175, 0.537], ["O", 0.1984, 0.6001, 0.594], ["O", 0.6579, 0.2057, 0.5597], ["Zn", 0.5219, 0.1956, 0.7296], ["Zn", 0.9205, 0.356, 0.4602], ["O", 0.2196, 0.9929, 0.4877], ["Zn", 0.097, 0.7948, 0.8802], ["Zn", 0.7212, 0.2624, 0.6739], ["Zn", 0.2471, 0.8831, 0.5934], ["Zn", 0.2456, 0.896, 0.8252], ["Zn", 0.1706, 0.4503, 0.6231], ["Zn", 0.5793, 0.6422, 0.7919], ["O", 0.2623, 0.669, 0.707], ["Zn", 0.8331, 0.9257, 0.6286], ["O", 0.697, 0.836, 0.7121], ["O", 0.0784, 0.9847, 0.8203], ["O", 0.2939, 0.2767, 0.4293], ["Zn", 0.5982, 0.6939, 0.9141], ["Zn", 0.5448, 0.1357, 0.526], ["O", 0.47, 0.7383, 0.4937], ["Zn", 0.0402, 0.0213, 0.9454], ["Zn", 0.3944, 0.614, 0.5972], ["O", 0.9616, 0.1872, 0.8627], ["O", 0.9757, 0.1775, 0.9547], ["Zn", 0.0412, 0.9451, 0.7683], ["O", 0.8686, 0.3688, 0.9871], ["Zn", 0.5677, 0.4376, 0.743], ["O", 0.4334, 0.011, 0.5408], ["O", 0.255, 0.279, 0.5263], ["Zn", 0.0703, 0.6919, 0.623], ["Zn", 0.8723, 0.8683, 0.4654], ["Zn", 0.8066, 0.274, 0.7511], ["Zn", 0.0155, 0.1003, 0.5742], ["N", 0.6284, 0.6256, 0.4028], ["O", 0.474, 0.6171, 0.8334], ["Zn", 0.9295, 0.0098, 0.864], ["Zn", 0.8515, 0.8038, 0.9299], ["Zn", 0.699, 0.6249, 0.4534], ["Zn", 0.8153, 0.017, 0.5352], ["Zn", 0.7877, 0.9981, 0.7103], ["Zn", 0.8503, 0.3346, 0.8393], ["O", 0.8522, 0.049, 0.5877], ["Zn", 0.4693, 0.3703, 0.6453], ["O", 0.4484, 0.3577, 0.6995], ["N", 0.1928, 0.2885, 0.8113], ["Zn", 0.5392, 0.5914, 0.5246], ["Zn", 0.3217, 0.9523, 0.9141], ["O", 0.4783, 0.5658, 0.9113], ["Zn", 0.4722, 0.2037, 0.9046], ["Zn", 0.0929, 0.875, 0.5136], ["Zn", 0.1982, 0.193, 0.6176], ["Zn", 0.2381, 0.3769, 0.8542], ["Zn", 0.2751, 0.0998, 0.5325], ["Zn", 0.3463, 0.3755, 0.5615], ["O", 0.9512, 0.4471, 0.805], ["Zn", 0.3892, 0.7493, 0.7466], ["O", 0.5241, 0.2446, 0.4844], ["N", 0.9344, 0.6418, 0.7238], ["O", 0.7788, 0.9352, 0.844], ["Zn", 0.3096, 0.4916, 0.9159], ["Zn", 0.3176, 0.9216, 0.4479], ["Zn", 0.8566, 0.6864, 0.6738], ["N", 0.5025, 0.6099, 0.7415], ["Zn", 0.9236, 0.3987, 0.613], ["Zn", 0.6073, 0.2636, 0.8241], ["Zn", 0.3175, 0.7864, 0.6664], ["N", 0.7259, 0.9438, 0.4948], ["O", 0.7657, 0.6862, 0.8965], ["O", 0.6335, 0.1078, 0.9888], ["O", 0.1657, 0.8445, 0.6422], ["O", 0.5613, 0.7607, 0.9646], ["O", 0.4498, 0.0488, 0.9316], ["Zn", 0.8512, 0.5425, 0.7688], ["Zn", 0.097, 0.7093, 0.7187], ["Zn", 0.3642, 0.6222, 0.4602], ["Zn", 0.376, 0.86, 0.5202], ["N", 0.4605, 0.0019, 0.4333], ["Zn", 0.5689, 0.9173, 0.6786], ["Zn", 0.0664, 0.3264, 0.5326], ["Zn", 0.0836, 0.9655, 0.6732], ["O", 0.1309, 0.9021, 0.7247], ["Zn", 0.6095, 0.666, 0.702], ["Zn", 0.0375, 0.5971, 0.4762], ["O", 0.3065, 0.3383, 0.6159], ["Zn", 0.0655, 0.0908, 0.4729], ["Zn", 0.6132, 0.9826, 0.8624], ["O", 0.3974, 0.7827, 0.6147], ["Zn", 0.3356, 0.2772, 0.78], ["O", 0.2259, 0.799, 0.5435], ["O", 0.3716, 0.8659, 0.9922], ["O", 0.1676, 0.5181, 0.8838], ["O", 0.0614, 0.2655, 0.4775], ["Zn", 0.7592, 0.5008, 0.9018], ["Zn", 0.2679, 0.2578, 0.7029], ["O", 0.2144, 0.5435, 0.4846], ["O", 0.767, 0.3137, 0.4352], ["Zn", 0.6767, 0.6054, 0.6058], ["O", 0.7585, 0.9329, 0.9589], ["O", 0.4577, 0.4879, 0.4349], ["Zn", 0.5757, 0.9314, 0.9401], ["O", 0.5583, 0.1419, 0.8595], ["O", 0.512, 0.3063, 0.7787], ["O", 0.0294, 0.5156, 0.6474], ["Zn", 0.0397, 0.538, 0.9271], ["O", 0.773, 0.2125, 0.8021], ["Zn", 0.5183, 0.4614, 0.9555], ["O", 0.7871, 0.4725, 0.5847], ["O", 0.9742, 0.3034, 0.7317], ["Zn", 0.6459, 0.3574, 0.5871], ["O", 0.2066, 0.9986, 0.9586], ["Zn", 0.4066, 0.7404, 0.8646], ["O", 0.9186, 0.0336, 0.6743], ["O", 0.0473, 0.2876, 0.5869], ["Zn", 0.8115, 0.7481, 0.8443], ["Zn", 0.1027, 0.1562, 0.8272], ["N", 0.2652, 0.8405, 0.8769], ["O", 0.9798, 0.6957, 0.9521], ["O", 0.1931, 0.0558, 0.5826], ["O", 0.9858, 0.7116, 0.8492], ["O", 0.9817, 0.9142, 0.9072], ["O", 0.9943, 0.0285, 0.522], ["O", 0.2322, 0.3908, 0.7388], ["O", 0.9894, 0.7583, 0.4899], ["Zn", 0.2245, 0.3626, 0.474], ["O", 0.546, 0.8453, 0.8872], ["O", 0.7424, 0.435, 0.7386], ["Zn", 0.5617, 0.844, 0.6015], ["O", 0.3551, 0.1427, 0.7381], ["O", 0.125, 0.6283, 0.3974], ["O", 0.3276, 0.8712, 0.7802], ["O", 0.698, 0.6278, 0.6589], ["Zn", 0.9871, 0.2019, 0.684], ["O", 0.9671, 0.4614, 0.5114], ["O", 0.6076, 0.2576, 0.6344], ["O", 0.3872, 0.3522, 0.8827], ["O", 0.6822, 0.4033, 0.8584], ["O", 0.1313, 0.1238, 0.402], ["O", 0.0762, 0.3782, 0.9504], ["Zn", 0.7923, 0.0414, 0.7998], ["O", 0.1592, 0.1591, 0.6708], ["O", 0.7521, 0.6812, 0.7951], ["Zn", 0.0169, 0.5413, 0.8477], ["Zn", 0.8104, 0.4988, 0.5304], ["O", 0.9673, 0.5015, 0.4317], ["O", 0.6928, 0.1575, 0.7185], ["O", 0.3361, 0.4662, 0.9697], ["O", 0.5259, 0.4906, 0.6075], ["O", 0.8761, 0.3262, 0.6618], ["Zn", 0.4313, 0.1756, 0.4447], ["Zn", 0.5152, 0.4719, 0.8629], ["O", 0.8667, 0.9478, 0.7603], ["Zn", 0.9414, 0.4614, 0.6976], ["O", 0.9735, 0.9896, 0.4348], ["Zn", 0.3008, 0.9765, 0.7355], ["O", 0.5132, 0.2846, 0.9554], ["Zn", 0.6172, 0.382, 0.4699], ["Zn", 0.3442, 0.5136, 0.7216], ["Zn", 0.0835, 0.3623, 0.7719], ["O", 0.9161, 0.7709, 0.6305], ["Zn", 0.6289, 0.8177, 0.516], ["O", 0.9227, 0.4429, 0.8893], ["Zn", 0.817, 0.773, 0.7497], ["O", 0.7924, 0.7653, 0.4283], ["O", 0.148, 0.6093, 0.9895], ["Zn", 0.6636, 0.1055, 0.6051], ["N", 0.6508, 0.9544, 0.6326], ["O", 0.2903, 0.76, 0.4292], ["Zn", 0.9933, 0.2837, 0.9074], ["O", 0.6147, 0.7221, 0.5639], ["N", 0.6399, 0.1208, 0.4069], ["N", 0.6765, 0.5259, 0.4968], ["O", 0.4181, 0.8804, 0.7023], ["Zn", 0.64, 0.0255, 0.4549], ["O", 0.6953, 0.5064, 0.9576]]}, "structure_after_r2scan": {"lattice_angstrom": [[10.88, 0.0, 0.0], [0.0, 10.88, 0.0], [0.0, 0.0, 34.995]], "sites_fractional": [["Si", 0.0153, 0.0271, 0.3909], ["Si", 0.2272, 0.2329, 0.3884], ["Si", 0.0126, 0.5305, 0.3878], ["Si", 0.229, 0.7297, 0.3866], ["Si", 0.5202, 0.0302, 0.3888], ["Si", 0.7289, 0.2408, 0.3942], ["Si", 0.5078, 0.5265, 0.3923], ["Si", 0.727, 0.7303, 0.3869], ["Si", 0.1193, 0.3782, 0.3515], ["Si", 0.3747, 0.1307, 0.3492], ["Si", 0.121, 0.8807, 0.3516], ["Si", 0.3737, 0.6261, 0.3488], ["Si", 0.6175, 0.3775, 0.3534], ["Si", 0.8728, 0.1358, 0.3527], ["Si", 0.6215, 0.8799, 0.351], ["Si", 0.8708, 0.6289, 0.3478], ["Si", 0.9991, 0.2512, 0.3116], ["Si", 0.2504, 0.0001, 0.3117], ["Si", 0.0005, 0.753, 0.311], ["Si", 0.2493, 0.4979, 0.3114], ["Si", 0.5012, 0.2541, 0.3113], ["Si", 0.752, 0.0029, 0.3127], ["Si", 0.5007, 0.7524, 0.3113], ["Si", 0.7463, 0.4961, 0.312], ["Si", 0.125, 0.125, 0.272], ["Si", 0.375, 0.375, 0.272], ["Si", 0.125, 0.625, 0.272], ["Si", 0.375, 0.875, 0.272], ["Si", 0.625, 0.125, 0.272], ["Si", 0.875, 0.375, 0.272], ["Si", 0.625, 0.625, 0.272], ["Si", 0.875, 0.875, 0.272], ["Si", 0.0, 0.0, 0.2332], ["Si", 0.25, 0.25, 0.2332], ["Si", 0.0, 0.5, 0.2332], ["Si", 0.25, 0.75, 0.2332], ["Si", 0.5, 0.0, 0.2332], ["Si", 0.75, 0.25, 0.2332], ["Si", 0.5, 0.5, 0.2332], ["Si", 0.75, 0.75, 0.2332], ["Si", 0.125, 0.375, 0.1943], ["Si", 0.375, 0.125, 0.1943], ["Si", 0.125, 0.875, 0.1943], ["Si", 0.375, 0.625, 0.1943], ["Si", 0.625, 0.375, 0.1943], ["Si", 0.875, 0.125, 0.1943], ["Si", 0.625, 0.875, 0.1943], ["Si", 0.875, 0.625, 0.1943], ["Si", 0.0, 0.25, 0.1554], ["Si", 0.25, 0.0, 0.1554], ["Si", 0.0, 0.75, 0.1554], ["Si", 0.25, 0.5, 0.1554], ["Si", 0.5, 0.25, 0.1554], ["Si", 0.75, 0.0, 0.1554], ["Si", 0.5, 0.75, 0.1554], ["Si", 0.75, 0.5, 0.1554], ["Si", 0.125, 0.125, 0.1166], ["Si", 0.375, 0.375, 0.1166], ["Si", 0.125, 0.625, 0.1166], ["Si", 0.375, 0.875, 0.1166], ["Si", 0.625, 0.125, 0.1166], ["Si", 0.875, 0.375, 0.1166], ["Si", 0.625, 0.625, 0.1166], ["Si", 0.875, 0.875, 0.1166], ["Si", 0.9987, 0.9982, 0.0763], ["Si", 0.2521, 0.2464, 0.0762], ["Si", 0.0015, 0.4953, 0.0769], ["Si", 0.2502, 0.7501, 0.0781], ["Si", 0.4979, 0.0048, 0.0784], ["Si", 0.7572, 0.2428, 0.077], ["Si", 0.5052, 0.4959, 0.078], ["Si", 0.754, 0.7467, 0.0774], ["Si", 0.1283, 0.3699, 0.0372], ["Si", 0.3767, 0.1252, 0.0351], ["Si", 0.1195, 0.867, 0.037], ["Si", 0.3867, 0.6302, 0.0416], ["Si", 0.6275, 0.3669, 0.0391], ["Si", 0.889, 0.1291, 0.0353], ["Si", 0.63, 0.8816, 0.0428], ["Si", 0.8742, 0.6173, 0.0368], ["Si", 0.0021, 0.3008, 0.9848], ["Si", 0.2666, 0.9729, 0.001], ["Si", 0.0295, 0.7043, 0.9979], ["Si", 0.2522, 0.5155, 0.0057], ["Si", 0.5328, 0.2229, 0.9971], ["Si", 0.7397, 0.0124, 0.0013], ["Si", 0.4882, 0.7816, 0.0044], ["Si", 0.7647, 0.4724, 0.9987], ["O", 0.3778, 0.5393, 0.5457], ["Zn", 0.2147, 0.6206, 0.5371], ["O", 0.1864, 0.6021, 0.5937], ["O", 0.6451, 0.2183, 0.5589], ["Zn", 0.5121, 0.214, 0.7292], ["Zn", 0.9173, 0.3585, 0.46], ["O", 0.2131, 0.9961, 0.487], ["Zn", 0.0933, 0.8059, 0.8802], ["Zn", 0.7025, 0.2703, 0.6736], ["Zn", 0.2356, 0.8878, 0.5939], ["Zn", 0.2414, 0.9085, 0.8254], ["Zn", 0.1598, 0.4564, 0.625], ["Zn", 0.5754, 0.6546, 0.7927], ["O", 0.2583, 0.6736, 0.7075], ["Zn", 0.8215, 0.9319, 0.6284], ["O", 0.6883, 0.8486, 0.7123], ["O", 0.0744, 0.9977, 0.8202], ["O", 0.2855, 0.2816, 0.4293], ["Zn", 0.5963, 0.704, 0.9138], ["Zn", 0.5364, 0.1336, 0.5275], ["O", 0.4626, 0.7392, 0.494], ["Zn", 0.0402, 0.0259, 0.947], ["Zn", 0.3828, 0.619, 0.5973], ["O", 0.9607, 0.1987, 0.8631], ["O", 0.9762, 0.1823, 0.9551], ["Zn", 0.0356, 0.9563, 0.7684], ["O", 0.8696, 0.3739, 0.9861], ["Zn", 0.5742, 0.4527, 0.7434], ["O", 0.4227, 0.0118, 0.5413], ["O", 0.252, 0.2825, 0.526], ["Zn", 0.0585, 0.6962, 0.6227], ["Zn", 0.864, 0.8705, 0.4645], ["Zn", 0.8032, 0.2828, 0.751], ["Zn", 0.0057, 0.1044, 0.5742], ["N", 0.6244, 0.6231, 0.401], ["O", 0.4698, 0.6261, 0.834], ["Zn", 0.927, 0.0221, 0.8656], ["Zn", 0.8503, 0.8114, 0.9313], ["Zn", 0.6895, 0.6183, 0.4525], ["Zn", 0.809, 0.0141, 0.5349], ["Zn", 0.7771, 0.0099, 0.7113], ["Zn", 0.8506, 0.3459, 0.8398], ["O", 0.8421, 0.0537, 0.5866], ["Zn", 0.4577, 0.3777, 0.6468], ["O", 0.4653, 0.3775, 0.7011], ["N", 0.1908, 0.3019, 0.811], ["Zn", 0.5311, 0.5916, 0.525], ["Zn", 0.3218, 0.9593, 0.9141], ["O", 0.482, 0.5711, 0.9123], ["Zn", 0.4705, 0.2148, 0.905], ["Zn", 0.0856, 0.8785, 0.5134], ["Zn", 0.1872, 0.1992, 0.6174], ["Zn", 0.2339, 0.3887, 0.8547], ["Zn", 0.2647, 0.1019, 0.5324], ["Zn", 0.335, 0.3794, 0.563], ["O", 0.9523, 0.4594, 0.8055], ["Zn", 0.383, 0.7585, 0.7465], ["O", 0.5412, 0.2207, 0.4801], ["N", 0.9277, 0.6558, 0.7241], ["O", 0.7761, 0.9483, 0.8452], ["Zn", 0.3122, 0.5024, 0.9162], ["Zn", 0.3116, 0.925, 0.447], ["Zn", 0.8507, 0.6986, 0.6742], ["N", 0.4988, 0.6216, 0.7424], ["Zn", 0.912, 0.4047, 0.6136], ["Zn", 0.6059, 0.2752, 0.824], ["Zn", 0.3087, 0.791, 0.6663], ["N", 0.7195, 0.9464, 0.4939], ["O", 0.7651, 0.6964, 0.8967], ["O", 0.6333, 0.1133, 0.9887], ["O", 0.1543, 0.8471, 0.6426], ["O", 0.5629, 0.7681, 0.9645], ["O", 0.4511, 0.0564, 0.9304], ["Zn", 0.8523, 0.5585, 0.7708], ["Zn", 0.0929, 0.7155, 0.7191], ["Zn", 0.3567, 0.6248, 0.46], ["Zn", 0.3679, 0.8604, 0.5203], ["N", 0.4547, 0.0061, 0.433], ["Zn", 0.5596, 0.9273, 0.6774], ["Zn", 0.0574, 0.3288, 0.5325], ["Zn", 0.073, 0.9699, 0.6737], ["O", 0.1258, 0.9113, 0.7249], ["Zn", 0.6028, 0.6796, 0.7024], ["Zn", 0.0283, 0.6011, 0.4759], ["O", 0.2958, 0.3443, 0.6174], ["Zn", 0.0583, 0.092, 0.4724], ["Zn", 0.6084, 0.9938, 0.8639], ["O", 0.3864, 0.7883, 0.6141], ["Zn", 0.3337, 0.2922, 0.7796], ["O", 0.217, 0.8024, 0.5437], ["O", 0.3721, 0.8696, 0.991], ["O", 0.1674, 0.5301, 0.8851], ["O", 0.057, 0.2667, 0.4776], ["Zn", 0.759, 0.5113, 0.9026], ["Zn", 0.2317, 0.2559, 0.7057], ["O", 0.2052, 0.5473, 0.4847], ["O", 0.7668, 0.3094, 0.435], ["Zn", 0.6689, 0.6131, 0.6067], ["O", 0.7592, 0.941, 0.9595], ["O", 0.446, 0.4925, 0.4337], ["Zn", 0.5756, 0.9406, 0.9417], ["O", 0.5572, 0.1539, 0.8594], ["O", 0.51, 0.3205, 0.7789], ["O", 0.0158, 0.5207, 0.6479], ["Zn", 0.0415, 0.5438, 0.9294], ["O", 0.7723, 0.2253, 0.8024], ["Zn", 0.5194, 0.4691, 0.9574], ["O", 0.7756, 0.4776, 0.585], ["O", 0.9717, 0.3086, 0.7309], ["Zn", 0.6297, 0.3665, 0.5879], ["O", 0.2079, 0.0056, 0.9589], ["Zn", 0.4023, 0.7514, 0.8641], ["O", 0.9062, 0.0362, 0.6737], ["O", 0.0363, 0.2918, 0.5866], ["Zn", 0.8101, 0.7609, 0.8449], ["Zn", 0.1017, 0.1687, 0.8276], ["N", 0.2617, 0.8503, 0.8766], ["O", 0.9789, 0.7036, 0.9529], ["O", 0.1833, 0.0606, 0.5827], ["O", 0.9855, 0.724, 0.8472], ["O", 0.9795, 0.9226, 0.9078], ["O", 0.9879, 0.0321, 0.522], ["O", 0.2289, 0.3982, 0.7373], ["O", 0.9825, 0.762, 0.4896], ["Zn", 0.2151, 0.3677, 0.4742], ["O", 0.543, 0.8536, 0.8869], ["O", 0.7497, 0.4485, 0.7385], ["Zn", 0.5502, 0.8493, 0.6001], ["O", 0.3454, 0.1552, 0.7366], ["O", 0.123, 0.6286, 0.396], ["O", 0.3237, 0.8819, 0.7801], ["O", 0.6915, 0.6393, 0.6594], ["Zn", 0.968, 0.2061, 0.6827], ["O", 0.9567, 0.4622, 0.5103], ["O", 0.5911, 0.2606, 0.6335], ["O", 0.3845, 0.3619, 0.8824], ["O", 0.6823, 0.416, 0.8582], ["O", 0.1288, 0.1244, 0.4012], ["O", 0.0766, 0.3826, 0.9505], ["Zn", 0.7901, 0.0537, 0.8013], ["O", 0.1406, 0.1606, 0.6698], ["O", 0.7483, 0.6949, 0.7955], ["Zn", 0.0154, 0.5532, 0.8494], ["Zn", 0.8014, 0.5008, 0.531], ["O", 0.965, 0.5024, 0.4309], ["O", 0.6841, 0.1692, 0.7193], ["O", 0.3365, 0.4728, 0.9696], ["O", 0.5153, 0.5002, 0.6093], ["O", 0.8592, 0.3326, 0.662], ["Zn", 0.4167, 0.1776, 0.4447], ["Zn", 0.5143, 0.481, 0.8634], ["O", 0.8607, 0.9615, 0.7607], ["Zn", 0.9213, 0.4688, 0.6987], ["O", 0.9679, 0.9913, 0.4338], ["Zn", 0.2965, 0.9864, 0.7354], ["O", 0.513, 0.2911, 0.9561], ["Zn", 0.6244, 0.3693, 0.4728], ["Zn", 0.3471, 0.5188, 0.7212], ["Zn", 0.079, 0.3729, 0.7718], ["O", 0.9041, 0.7765, 0.6286], ["Zn", 0.6214, 0.8198, 0.5147], ["O", 0.9222, 0.4534, 0.8901], ["Zn", 0.8113, 0.787, 0.7499], ["O", 0.7867, 0.7607, 0.4289], ["O", 0.1479, 0.6134, 0.9888], ["Zn", 0.6529, 0.1127, 0.6036], ["N", 0.6399, 0.9609, 0.6309], ["O", 0.2835, 0.7622, 0.429], ["Zn", 0.9898, 0.2926, 0.9087], ["O", 0.6069, 0.7248, 0.5632], ["N", 0.6394, 0.1196, 0.4046], ["N", 0.6666, 0.522, 0.4967], ["O", 0.41, 0.8882, 0.7015], ["Zn", 0.6327, 0.0424, 0.4565], ["O", 0.6965, 0.5126, 0.9583]]}, "definitions": "The barrier for holes is the channel's valence edge less the insulator's, and that for electrons is the insulator's conduction edge less the channel's. By our own rule, the glass's valence edge passes over one filled level for every 20 anions, which in oxides usually puts it 0.2 to 0.7 eV under the highest, and with nitrogen can put it further. Its conduction edge passes over up to as many empty levels that are spread over fewer than ten atoms.", "notes_on_the_results": {"why_null": "Most of this design's stacks have no gap, so charge can cross their interfaces and pin the line-up. The mean barriers are left null, as are those of each stack with no gap."}, "run_times": ["r²SCAN and HSE06 on the channel's crystal in our DFT code (8 atoms): 26 s on 16 vCPUs (Intel Xeon).", "melt, quench and vibrations of the glass with PET-MAD, 6 runs (144 atoms): 1,784 to 2,940 s each on 4 vCPUs (AMD EPYC, Intel Xeon).", "r²SCAN relaxation of the glass in our DFT code, 6 runs (144 atoms): 286 to 1,308 s each on 16 vCPUs (AMD EPYC, Intel Xeon).", "levels of the glass in our DFT code, once with HSE06 and twice with dielectric-dependent PBE0, 6 runs (144 atoms): 701 to 1,025 s each on 16 vCPUs (AMD EPYC, Intel Xeon).", "melt and quench of the insulator on the channel with PET-MAD, 10 runs (263 atoms): 603 to 1,566 s each on 16 vCPUs (AMD EPYC, Intel Xeon).", "r²SCAN relaxation of the stack in our DFT code, 10 runs (263 atoms): 178 to 522 s each on 16 vCPUs (AMD EPYC, Intel Xeon)."]}